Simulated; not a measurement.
{"formula": "RbCaLaCl6", "space_group": "P-31c", "property": "orbital make-up of the electronic states", "method": {"name": "r²SCAN+rVV10, with Löwdin's projections of the states", "program": "our DFT code", "known_error": "In our tests on 61 crystals, our DFT code and VASP agreed within 0.05 eV on a centre and 1 point on a share nine times in ten, but another choice of orbitals often changes a share by 10 to 60% of itself, and typically moves a centre by 0.1 eV, or by 0.3 for an early metal's d and 0.7 for a metal's p."}, "notes": ["Our DFT code projects the states on free atoms' orbitals, made orthogonal by Löwdin's method, and our own script averages over energy, so counts and shares are approximate.", "A shell's centre is the mean energy of the middle 80% of its filled states, over all its element's atoms, and its marks are the means around their 10% and 90% points. Its count includes its share of the bonds, so a formally empty shell has one too.", "Energies are from the valence-band top, and states are counted down to −12 eV, or −17 for Rb 4p, La 5d and Cl 3p. A shell may have gaps between its marks, so its centre is a mean and needn't be a level. Weight in a distant band can pull a mark far out, and the centre too.", "The shares of the highest filled and the lowest empty state are means over any states that are degenerate with them. Those within 0.3 eV can differ, since a flatter band nearby can outweigh that state.", "The rest of the states lies in shells that aren't named, such as most elements' outer s, or in no orbital, as between the atoms. Most metals' empty p shells aren't projected on, so their neighbours' counts and shares take in part of that weight.", "The empty d shell of Ca is projected on for the shares, and not for the counts.", "The d shells of Ca and La are wide enough to take in part of the neighbours' states, so their weight in the filled states can be too high.", "The f shell of La is empty in the free atom, so its count is mixed in from other states, and its weight in the filled states depends much on the projection.", "r²SCAN puts the empty f levels of La too low, so their share of the lowest empty states can be too high.", "These states are calculated without spin–orbit coupling, which would split Rb 4p.", "The remaining notes are on the crystal's structure and ground state.", "The gap of a halide in r²SCAN+rVV10 is typically 25 to 35% too narrow, by our tests."], "structure": {"cell": {"a": 7.283, "c": 13.243}, "sites": [["Rb", "2b", 0, 0, 0], ["Ca", "2c", "1/3", "2/3", 0.25], ["La", "2d", "2/3", "1/3", 0.25], ["Cl", "12i", 0.0067, 0.3775, 0.1338]], "relaxed_in": "r²SCAN+rVV10", "starting_structure": "a calculated one from the Alexandria database"}, "values": {"filled_shells": {"Rb 4p": {"electrons_per_atom": 6.0, "centre_eV": -7.89, "lower_mark_eV": -7.9, "upper_mark_eV": -7.9}, "La 5d": {"electrons_per_atom": 1.5, "centre_eV": null, "lower_mark_eV": null, "upper_mark_eV": -0.7}, "La 4f": {"electrons_per_atom": 0.2, "centre_eV": -0.43, "lower_mark_eV": -1.1, "upper_mark_eV": -0.1}, "Cl 3p": {"electrons_per_atom": 5.6, "centre_eV": -0.75, "lower_mark_eV": -1.5, "upper_mark_eV": -0.1}}, "shares_within_0.3_eV_of_the_valence_band_top_percent": {"Cl 3p": 97, "La 4f": 1, "La 5d": 1, "the rest": 1}, "shares_within_0.3_eV_of_the_conduction_band_bottom_percent": {"La 4f": 96, "Cl 3p": 1, "Ca 3d": 1, "the rest": 1}, "shares_of_the_highest_filled_state_percent": {"Cl 3p": 98, "La 4f": 1, "the rest": 1}, "shares_of_the_lowest_empty_state_percent": {"La 4f": 98, "Ca 3d": 1, "the rest": 1}}, "ground_state": {"method": "r²SCAN+rVV10", "program": "our DFT code", "energy_above_hull_meV_per_atom": 74, "magnetic_order": "none"}, "notes_on_the_results": {"notes": ["Part of La 5d lies far down, among the s bands, which pull its lower mark down to −12.9 eV, and can pull its centre too, which comes out at −2.80 eV, so neither is given as a value.", "The highest energy at which Rb 4p holds most of the states is −7.82 eV, and the next band begins 6.00 eV above that."]}, "run_times": {"this_property": ["Our DFT code, r²SCAN+rVV10 single point with density of states, 2 runs (18 atoms, 48 k-points, 405-point k-mesh for the density of states): 33 to 36 s each on 16 vCPUs (Intel Xeon).", "Of these, the runs added for the analysis of the shells (methods run: r²SCAN+rVV10) used 8.8 vCPU-minutes.", "Of these, the runs added for the analysis of the band edges (methods run: r²SCAN+rVV10) used 9.6 vCPU-minutes.", "A calculation may also rest on runs that weren't added for it."]}}